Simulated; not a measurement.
{"formula": "Au12In3Sn", "space_group": "Pmm2", "property": "electric field gradients and quadrupole couplings", "method": {"name": "r²SCAN", "program": "dft", "known_error": "These runs use's own PAW data, which differ from the ground state's."}, "notes": ["The gradients are for atoms at rest. Vzz is the tensor's principal value of largest size. A coupling is the size of eQVzz/h, for the isotope's tabulated quadrupole moment Q (Stone, IAEA, INDC(NDS)-0833, 2021). A site's number counts its element's sites in the structure's order.", "Spin–orbit coupling is left out, which can move the gradients at and beside Au, In and Sn. In our tests it moved some heavy elements' by next to nothing, and Bi's in Bi₂Se₃ by over half."], "caution": "Some of these results are doubtful; see the notes after them.", "values": {"sites": {"Au1": {"Vzz_1e21_V_per_m2": -5.78, "asymmetry": 0.92, "Vzz_axis": "along c", "isotope": "197Au", "quadrupole_coupling_size_MHz": 76.4, "highest_NQR_line_MHz": 43.2}, "Au2": {"Vzz_1e21_V_per_m2": -2.55, "asymmetry": 0.63, "Vzz_axis": "along c", "isotope": "197Au", "quadrupole_coupling_size_MHz": 33.8, "highest_NQR_line_MHz": 18.0}, "Au3": {"Vzz_1e21_V_per_m2": -1.82, "asymmetry": 0.77, "Vzz_axis": "along a", "isotope": "197Au", "quadrupole_coupling_size_MHz": 24.0, "highest_NQR_line_MHz": 13.1}, "Au4": {"Vzz_1e21_V_per_m2": 4.35, "asymmetry": 0.21, "Vzz_axis": "at 70° to its shortest bond (to Au)", "isotope": "197Au", "quadrupole_coupling_size_MHz": 57.5, "highest_NQR_line_MHz": 29.0}, "Au5": {"Vzz_1e21_V_per_m2": -2.14, "asymmetry": 0.15, "Vzz_axis": "along a", "isotope": "197Au", "quadrupole_coupling_size_MHz": 28.2, "highest_NQR_line_MHz": 14.2}, "Au6": {"Vzz_1e21_V_per_m2": 5.81, "asymmetry": 0.83, "Vzz_axis": "along b (along its bonds to In and Sn)", "isotope": "197Au", "quadrupole_coupling_size_MHz": 76.9, "highest_NQR_line_MHz": 42.6}, "Au7": {"Vzz_1e21_V_per_m2": -2.87, "asymmetry": 0.85, "Vzz_axis": "along a", "isotope": "197Au", "quadrupole_coupling_size_MHz": 38.0, "highest_NQR_line_MHz": 21.1}, "In1": {"Vzz_1e21_V_per_m2": -4.0, "asymmetry": 0.05, "isotope": "115In", "quadrupole_coupling_size_MHz": 74.6, "highest_NQR_line_MHz": 12.4}, "In2": {"Vzz_1e21_V_per_m2": -4.07, "asymmetry": 0.6, "isotope": "115In", "quadrupole_coupling_size_MHz": 75.9, "highest_NQR_line_MHz": 12.3}, "Sn": {"Vzz_1e21_V_per_m2": -5.1, "asymmetry": 0.12}}}, "structure": {"cell": {"a": 4.721, "b": 12.249, "c": 5.134}, "sites": [["Au", "1a", 0, 0, -0.0189], ["Au", "1b", 0, 0.5, 0], ["Au", "2g", 0, 0.1229, 0.4866], ["Au", "2g", 0, 0.3719, 0.4953], ["Au", "2h", 0.5, 0.1238, 0.1581], ["Au", "2h", 0.5, 0.2461, 0.6661], ["Au", "2h", 0.5, 0.3703, 0.1636], ["In", "1c", 0.5, 0, 0.6506], ["In", "2g", 0, 0.2494, 0.9971], ["Sn", "1d", 0.5, 0.5, 0.655]], "relaxed_in": "r²SCAN", "starting_structure": "a calculated one from the Materials Project"}, "ground_state": {"method": "r²SCAN", "program": "dft", "energy_above_hull_meV_per_atom": 17, "magnetic_order": "none"}, "notes_on_the_results": {"notes": ["At Au1, a coarser mesh of k-points changes the gradient by 13%.", "At Au2, a coarser mesh of k-points changes the gradient by 11%.", "At Au3, a coarser mesh of k-points changes the gradient by 24%.", "At Au4, a coarser mesh of k-points changes the gradient by 12%.", "At Au5, a coarser mesh of k-points changes the gradient by 25%.", "At Au6, a coarser mesh of k-points changes the gradient by 7%.", "At Au7, a coarser mesh of k-points changes the gradient by 11%.", "By Löwdin's projections in the DFT code, Au1's d orbitals hold 9.73 electrons, and dxy + dx²−y² − (dxz + dyz)/2 − dz² is −0.01, with z along the axis of Vzz; Au4's d orbitals hold 9.73 electrons, and dxy + dx²−y² − (dxz + dyz)/2 − dz² is 0.00, with z along the axis of Vzz; Au6's d orbitals hold 9.73 electrons, and dxy + dx²−y² − (dxz + dyz)/2 − dz² is 0.00, with z along the axis of Vzz. These counts move charge from anions to cations, so they compare only between sites with like neighbours, and to about 0.03 electron. A positive imbalance makes Vzz more positive, but uneven p orbitals, which aren't counted, often outweigh it.", "The gradient at Au1, Au2, Au3, Au4, Au5, Au6 and Au7 is less sure than the known error says. Those of linear gold(I) were 11 to 38% too small, and those of square-planar gold(III) up to 1.9 mm/s off, most of all where the measured one is near zero.", "At In1, In2 and Sn, a coarser mesh of k-points may change the gradient by up to a quarter, or by 0.04 × 10²¹ V/m² where it is small.", "Where the asymmetry is near 1, Vzz's sign and axis say little."]}, "run_times": {"this_property": ["r²SCAN single point with electric field gradients (16 atoms, 648 k-points): 3.5 min on 4 vCPUs (Intel Xeon).", "r²SCAN single point with electric field gradients on a coarser k-mesh as a check (16 atoms, 294 k-points): 2.6 min on 4 vCPUs (Intel Xeon).", "r²SCAN single point (16 atoms, 294 k-points): 22 s on 16 vCPUs (AMD EPYC).", "Together these used 30 vCPU-minutes."]}}